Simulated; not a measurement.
{"formula": "Pt3Al", "space_group": "Pm-3m", "property": "surface energy and work function", "of": {"face": "(1 1 0)", "termination": "half a plane of Pt, with PtAl at 1.38 Å beneath it as cut"}, "method": {"name": "r²SCAN on a slab", "program": "dft", "known_error": "In our r²SCAN tests, work functions were 0.2 eV too low on average and up to 0.7 (37 faces of 16 crystals), and five elements' mean surface energies within 21% of measurement; compounds' are untested."}, "notes": ["The surface stress is rough: in our test on one face of a metal, it went from 0.8 to 1.9 N/m with the mesh and the thickness.", "The cut leaves half of one plane on each side, and a face that ends in a whole plane can have very different values.", "The cut breaks 28.0 Pt–Al (2.75 Å) and 28.0 Pt–Pt (2.75 Å) bonds per nm², for the two new faces together.", "The slab is bare and stoichiometric. A learned potential (PET-OMat) chose its cut and starting positions, from which r²SCAN relaxed it, with its middle held. A reconstruction may have been missed, and no other thickness was tried.", "The values leave out spin–orbit coupling.", "The remaining notes are on the crystal's structure and ground state.", "A real form can lie above another if it is made at high pressure or temperature. DFT can also misrank two forms, as r²SCAN puts rutile above anatase, and hcp Co above bcc."], "caution": "The crystal's structure or ground state is in some doubt; see the notes after the results.", "values": {"surface_energy_J_per_m2": 1.98, "work_function_eV": 4.82, "tensile_surface_stress_averaged_over_directions_N_per_m": 2.1, "outer_atoms_move_out_from_slab_middle_A": {"Pt": -0.19}}, "structure": {"cell": {"a": 3.889}, "sites": [["Pt", "3c", 0, 0.5, 0.5], ["Al", "1a", 0, 0, 0]], "relaxed_in": "r²SCAN", "starting_structure": "a calculated one from the Materials Project", "slab": {"atoms": 48, "thickness_A": 16.5, "surface_cell": {"a": 5.5, "b": 7.78, "gamma": 90.0}}}, "ground_state": {"method": "r²SCAN", "program": "dft", "energy_above_hull_meV_per_atom": 17, "magnetic_order": "none"}, "notes_on_the_results": {"notes": ["Another cut of this face gives 2.05 J/m², as the mean of its two sides.", "Another cut of this face gives 2.0 J/m².", "The remaining notes are on the crystal's structure and ground state.", "The crystal lies 17 meV per atom above another structure of this formula, one from the Materials Project in space group P4/mbm."]}, "run_times": {"this_property": ["The learned potential PET-OMat, first guess at the structure, which DFT may not use (4 atoms): 12 s on 4 vCPUs (Intel Xeon).", "The learned potential PET-OMat, screening and relaxations of candidate slabs, 3 runs (at most 112 atoms): from 30 s (1 face) to 60 s (8 faces) on 16 vCPUs (AMD EPYC), summing to 2.5 min.", "r²SCAN relaxation in a fixed cell, 5 runs (cell with vacuum): from 15 s (16 atoms, 100 k-points, 5 steps) to 1.8 min (48 atoms, 36 k-points, 5 steps) on 16 vCPUs, summing to 3.4 min.", "r²SCAN relaxation in a fixed cell (48 atoms, 35 k-points, cell with vacuum, 5 steps): 4 s on one H100 GPU.", "r²SCAN single point, 9 runs: from 13 s (4 atoms, 3,332 k-points) to 4.0 min (48 atoms, 70 k-points, cell with vacuum) on 4 vCPUs, summing to 8.7 min.", "r²SCAN single point, 3 runs (cell with vacuum): from 31 s (24 atoms, 140 k-points) to 2.3 min (48 atoms, 81 k-points) on 16 vCPUs, summing to 3.5 min.", "Together these used 3.1 vCPU-hours and 4 s of an H100.", "These runs were for 6 cuts of its faces together."]}}